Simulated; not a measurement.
{"formula": "ZrTiCSe", "space_group": "P6_3mc", "property": "optical response and colour of a metal", "method": {"name": "r²SCAN", "program": "dft", "known_error": "In our tests on 21 metals, its reflectance near 633 nm missed the measured one by 4 percentage points in the median, but by 19 to 28 in copper, TiN and AuAl₂, and in an earlier test by 38 in VN."}, "notes": ["The spectrum is that of independent particles, without local fields or spin–orbit coupling. The free electrons' damping isn't calculated, but taken as 0.1 eV. The transitions between bands are smeared by 0.1 eV, and their lifetimes, which would smooth peaks and dips, are left out.", "A reflectance is a flat surface's at normal incidence, and the colour is that of its mirror reflection in daylight. They and ε are means over polarisations. The film is free-standing and has that mean ε, and the sunlight is AM1.5G. The sphere is far smaller than the wavelength, and a value for a range is a mean over photon energy. The dip is the lowest clear local minimum from 390 to 750 nm, and its place is only rough.", "The lowest plasmon is taken as the first energy at which ε₁ rises through zero with an ε₂ under 2, or under 5 if that zero is sharp. The strongest peak of energy loss can lie far higher. Over 8 eV ε₁ often grazes zero, so the plasmon can be many eV wide, and another zero could have counted. Its energy hasn't been tested against measurement."], "values": {"unscreened_plasma_energy_of_free_electrons_eV": 2.73, "least_unscreened_plasma_energy_over_polarisations_eV": 2.23, "polarisation_of_plasmon_and_onset": "across c", "lowest_plasmon_eV": 20.67, "interband_onset_eV": null, "reflectance_percent": {"450 nm": 32, "550 nm": 40, "633 nm": 45, "650 nm": 47}, "permittivity_at_633_nm": {"ε1": 0.9, "ε2": 10}, "dip_in_reflectance": {"wavelength_nm": 450, "reflectance_percent": 32}, "interband_ε2": {"0.5 eV": 47, "0.75 eV": 41, "1 eV": 35, "1.25 eV": 28, "1.5 eV": 18, "2 eV": 9.8, "3 eV": 8.9, "5 eV": 13}, "colour_CIELAB": {"L*": 69, "a*": 1, "b*": 9, "C*": 9}, "sunlight_absorbed_by_an_opaque_piece_percent": 49, "daylight_through_a_10_nm_film_percent": 41, "width_of_hyperbolic_range_eV": 0.0, "absorption_of_a_small_sphere_in_water_um2_per_um3": {"400 to 700 nm": 18, "700 to 1350 nm": 6.2}, "mean_interband_ε2_from_800_to_2500_nm": 33}, "structure": {"cell": {"a": 3.381, "c": 12.1}, "sites": [["Zr", "2b", "1/3", "2/3", 0], ["Ti", "2b", "1/3", "2/3", 0.311], ["C", "2a", 0, 0, 0.3972], ["Se", "2b", "1/3", "2/3", 0.6632]], "relaxed_in": "r²SCAN", "starting_structure": "a calculated one from the Open Quantum Materials Database"}, "ground_state": {"method": "r²SCAN", "program": "dft", "energy_above_hull_meV_per_atom": 28, "magnetic_order": "none"}, "notes_on_the_results": {"notes": ["The free electrons' plasma energy is 2.73 eV (2.9 across c and 2.2 along c). The plasmon is given for light polarised across c, where the crystal conducts best. That polarisation's ε₁ first rises through zero at 0.67 eV, but with an ε₂ of 49 that is too damped to count as a plasmon. The lowest zero that is sharp, or has little loss, is the plasmon at 20.67 eV.", "Up to 8 eV, the mean ε₂ of the transitions between bands has a local peak of 13 at 4.9 eV. For light polarised across c, the ε₂ of the transitions between bands is already over 1 at 0.3 eV, the lowest energy that is looked at, so no onset is given. A clear window, in which it stays under 1 just above the plasmon, is looked for only where the plasmon lies under 5 eV.", "At 633 nm, by axis, ε is −2.7 + 9.0i across c and 8.1 + 13i along c. Depending on the polarisation, it reflects 48% across c and 41% along c, a contrast of 7 points.", "Between 0.5 and 5 eV, a small sphere of it in water absorbs with its most prominent peak at 2.44 eV, where its cross-section for each volume is 21 μm² per μm³ and ε is 0.85 + 7.1i for the polarisation that absorbs most. By 5 eV that cross-section has risen further, to 39. The sphere's plasmon needs ε₁ near −3.5 and a small ε₂.", "From 0.83 eV to 2.11 eV, ε₁ is negative for one polarisation and positive for another, and that is the widest of several such stretches. But to count as hyperbolic it has to be larger in size than ε₂ in both, and no such range is 0.05 eV wide. Within that stretch it comes nearest at 1.78 eV, where ε is −5.6 + 11i across c and 6.8 + 14i along c."]}, "run_times": {"this_property": ["r²SCAN single point with independent-particle optics (8 atoms, 676 k-points, 102 bands, k·p interpolation between the k-points): 78 s on 4 vCPUs (AMD EPYC)."]}}